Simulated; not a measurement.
{"formula": "CaPdF6", "space_group": "P-31c", "property": "electronic permittivity and Born charges", "method": {"name": "HSE06 perturbation theory, with the ions held, on the structure from r²SCAN", "program": "dft", "known_error": "In our tests of HSE06 on 19 crystals without moments, the electronic permittivity was typically 2% from the measured one, and at worst 35% too low."}, "notes": ["The indices and the reflectance, at normal incidence, hold well below the gap and above the vibrations, and the polarisability is by Clausius and Mossotti's relation. A single permittivity is a mean over directions, and the single index and the reflectance follow from the mean electronic permittivity. The principal indices are listed lowest first, and the birefringence is their spread.", "Tensors have x along a and y in the plane of a and b, and a Born tensor is that of the atom at its site's listed position, with a row for each direction of the field.", "The structure's stability wasn't tested in HSE06.", "The remaining notes are on the crystal's structure and ground state.", "In our tests on compounds of Rh, Ir, Pd, Pt or Au with oxygen or a halogen, the gap in r²SCAN was typically 30 to 50% narrower than HSE06's, which may itself be too wide."], "values": {"electronic_permittivity": 2.47, "refractive_index": 1.57, "principal_refractive_indices": [1.563, 1.563, 1.587], "birefringence": 0.024, "reflectance_below_the_gap": 0.049, "electronic_polarisability_Å3_per_formula_unit": 8.84, "electronic_permittivity_tensor": [[2.44, 0, 0], [0, 2.44, 0], [0, 0, 2.52]], "born_charges_e": [{"site": "Ca", "mean": 2.72, "tensor": [[2.55, 0, 0], [0, 2.55, 0], [0, 0, 3.04]]}, {"site": "Pd", "mean": 3.05, "tensor": [[3.02, 0.13, 0], [-0.13, 3.02, 0], [0, 0, 3.13]]}, {"site": "F", "mean": -0.96, "tensor": [[-0.91, 0.4, 0.5], [0.49, -0.94, -0.56], [0.54, -0.48, -1.03]]}]}, "structure": {"cell": {"a": 5.138, "c": 9.857}, "sites": [["Ca", "2c", "1/3", "2/3", 0.25], ["Pd", "2b", 0, 0, 0], ["F", "12i", 0.0085, 0.3055, 0.6139]], "relaxed_in": "r²SCAN", "starting_structure": "a calculated one from the Alexandria database"}, "ground_state": {"method": "r²SCAN", "program": "dft", "energy_above_hull_meV_per_atom": 0, "magnetic_order": "none"}, "run_times": {"this_property": ["HSE06 single point (16 atoms, 32 k-points): 12 s on 16 vCPUs (Intel Xeon).", "HSE06 DFPT permittivity and Born charges with their ground state (16 atoms, 32 k-points, further k-points of its own for the field's response): 2.7 min on 16 vCPUs (Intel Xeon).", "Together these used 47 vCPU-minutes."]}}